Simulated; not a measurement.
{"series": "Core levels of the products of the adsorption of SiH2(NMe2)2 on the metals, nitrides and oxides that meet in selective deposition", "what_changes": "the surface", "about": "These values are gathered from the members' own records, and the series may have further members that aren't given here. A pair of members is compared in the methods that have both. The methods disagree on it if two put it in opposite orders, each by more than any stated margin, and it's otherwise too close to tell if one is within that margin. Signs are counted likewise. A percentage is null where the mean size is within the margin. Agreement between methods doesn't show that they're right.", "quantities": [{"quantity": "Si 2p3/2 binding energy from the Fermi level, in eV", "methods_and_checks": ["Plane-wave PAW DFT in VASP 6.6.1, as the difference of total energies with and without a core hole, corrected on a surface for the hole's periodic images. Each functional takes the same structure, which r²SCAN+rVV10 in our DFT code relaxed, mostly from a learned potential's proposal. Each element's binding energies are tied to one measured line, so the functionals' agreement on their size shows little, and it's their changes between members that test them. The runs have a frozen core, and on our test molecules r²SCAN's 2p shifts of Al, Si, P and S were on average 6 to 7% larger than all-electron PySCF's, by up to 0.6 eV, and some metals' were off by as large a share or more. A small shift whose initial- and final-state parts nearly cancel can be off by a larger one. A member with unlike atoms of an element gives the sort that its note names. Unless the quantity names an element, that atom can be of another element from one member to the next, as the one that binds comes first. Outside metals each face has its own zero, its vacuum level, so a change of binding energy between faces includes that of their potentials, and spectra wouldn't show it as it stands. Members can differ in their site and coverage, and their own records have the known errors."], "members": [{"member": "bare Ru(0001)", "note": "2p3/2 of Si in C4H13N2Si, bonded to 2 N and H, and to 2 Ru of the surface; its sort is unchecked against measurements", "r²SCAN": 100.09, "RPBE": 100.11, "PBEsol": 100.11}, {"member": "Ru(0001), with a quarter layer of O in hcp hollows (2×2)", "note": "2p3/2 of Si in C4H12N2Si, bonded to 2 N, and to O and Ru of the surface; its sort is unchecked against measurements", "r²SCAN": 100.44, "RPBE": 100.45, "PBEsol": 100.42}], "agreement": {"margin": 0.1, "all methods": {"on_each_member's_sign": {"agree": 2, "disagree": 0}, "on_each_pair's_order": {"agree": 1, "disagree": 0}}, "RPBE against r²SCAN": {"on_each_member's_sign": {"agree": 2, "disagree": 0}, "on_each_pair's_order": {"agree": 1, "disagree": 0}, "mean_difference": 0.015, "mean_absolute_difference_as_percent_of_the_mean_size": 0.0, "mean_absolute_difference_in_changes_between_members_as_percent_of_their_mean_size": 2.9}, "PBEsol against r²SCAN": {"on_each_member's_sign": {"agree": 2, "disagree": 0}, "on_each_pair's_order": {"agree": 1, "disagree": 0}, "mean_difference": 0.0, "mean_absolute_difference_as_percent_of_the_mean_size": 0.0, "mean_absolute_difference_in_changes_between_members_as_percent_of_their_mean_size": 11.4}}}, {"quantity": "shift from free SiH2(NMe2)2's Si bonded to 2 H and 2 N, in eV", "methods_and_checks": ["Plane-wave PAW DFT in VASP 6.6.1, as the difference of total energies with and without a core hole, corrected on a surface for the hole's periodic images. Each functional takes the same structure, which r²SCAN+rVV10 in our DFT code relaxed, mostly from a learned potential's proposal. Each element's binding energies are tied to one measured line, so the functionals' agreement on their size shows little, and it's their changes between members that test them. The runs have a frozen core, and on our test molecules r²SCAN's 2p shifts of Al, Si, P and S were on average 6 to 7% larger than all-electron PySCF's, by up to 0.6 eV, and some metals' were off by as large a share or more. A small shift whose initial- and final-state parts nearly cancel can be off by a larger one. A member with unlike atoms of an element gives the sort that its note names. Unless the quantity names an element, that atom can be of another element from one member to the next, as the one that binds comes first. Outside metals each face has its own zero, its vacuum level, so a change of binding energy between faces includes that of their potentials, and spectra wouldn't show it as it stands. Members can differ in their site and coverage, and their own records have the known errors."], "members": [{"member": "bare Ru(0001)", "note": "2p3/2 of Si in C4H13N2Si, bonded to 2 N and H, and to 2 Ru of the surface; counted from free SiH2(NMe2)2's Si bonded to 2 H and 2 N; its sort is unchecked against measurements", "r²SCAN": -1.21, "RPBE": -1.29, "PBEsol": -1.0}, {"member": "Ru(0001), with a quarter layer of O in hcp hollows (2×2)", "note": "2p3/2 of Si in C4H12N2Si, bonded to 2 N, and to O and Ru of the surface; counted from free SiH2(NMe2)2's Si bonded to 2 H and 2 N; its sort is unchecked against measurements", "r²SCAN": -0.69, "RPBE": -0.79, "PBEsol": -0.56}], "agreement": {"margin": 0.1, "all methods": {"on_each_member's_sign": {"agree": 2, "disagree": 0}, "on_each_pair's_order": {"agree": 1, "disagree": 0}}, "RPBE against r²SCAN": {"on_each_member's_sign": {"agree": 2, "disagree": 0}, "on_each_pair's_order": {"agree": 1, "disagree": 0}, "mean_difference": -0.09, "mean_absolute_difference_as_percent_of_the_mean_size": 9.5, "mean_absolute_difference_in_changes_between_members_as_percent_of_their_mean_size": 3.8}, "PBEsol against r²SCAN": {"on_each_member's_sign": {"agree": 2, "disagree": 0}, "on_each_pair's_order": {"agree": 1, "disagree": 0}, "mean_difference": 0.17, "mean_absolute_difference_as_percent_of_the_mean_size": 17.9, "mean_absolute_difference_in_changes_between_members_as_percent_of_their_mean_size": 15.4}}}, {"quantity": "N 1s binding energy from the Fermi level, in eV", "methods_and_checks": ["Plane-wave PAW DFT in VASP 6.6.1, as the difference of total energies with and without a core hole, corrected on a surface for the hole's periodic images. Each functional takes the same structure, which r²SCAN+rVV10 in our DFT code relaxed, mostly from a learned potential's proposal. Each element's binding energies are tied to one measured line, so the functionals' agreement on their size shows little, and it's their changes between members that test them. The runs have a frozen core, and on our test molecules r²SCAN's 2p shifts of Al, Si, P and S were on average 6 to 7% larger than all-electron PySCF's, by up to 0.6 eV, and some metals' were off by as large a share or more. A small shift whose initial- and final-state parts nearly cancel can be off by a larger one. A member with unlike atoms of an element gives the sort that its note names. Unless the quantity names an element, that atom can be of another element from one member to the next, as the one that binds comes first. Outside metals each face has its own zero, its vacuum level, so a change of binding energy between faces includes that of their potentials, and spectra wouldn't show it as it stands. Members can differ in their site and coverage, and their own records have the known errors."], "members": [{"member": "bare Ru(0001)", "note": "1s of N in C4H13N2Si, bonded to 2 C and Si, and to Ru of the surface; its sort is unchecked against measurements", "r²SCAN": 398.87, "RPBE": 398.91, "PBEsol": 399.02}, {"member": "Ru(0001), with a quarter layer of O in hcp hollows (2×2)", "note": "1s of N in C4H12N2Si, bonded to 2 C and Si, and to Ru of the surface; its sort is unchecked against measurements", "r²SCAN": 398.65, "RPBE": 398.72, "PBEsol": 398.84}], "agreement": {"margin": 0.1, "all methods": {"on_each_member's_sign": {"agree": 2, "disagree": 0}, "on_each_pair's_order": {"agree": 1, "disagree": 0}}, "RPBE against r²SCAN": {"on_each_member's_sign": {"agree": 2, "disagree": 0}, "on_each_pair's_order": {"agree": 1, "disagree": 0}, "mean_difference": 0.055, "mean_absolute_difference_as_percent_of_the_mean_size": 0.0, "mean_absolute_difference_in_changes_between_members_as_percent_of_their_mean_size": 13.6}, "PBEsol against r²SCAN": {"on_each_member's_sign": {"agree": 2, "disagree": 0}, "on_each_pair's_order": {"agree": 1, "disagree": 0}, "mean_difference": 0.17, "mean_absolute_difference_as_percent_of_the_mean_size": 0.0, "mean_absolute_difference_in_changes_between_members_as_percent_of_their_mean_size": 18.2}}}, {"quantity": "shift from free SiH2(NMe2)2's N bonded to 2 C and Si, in eV", "methods_and_checks": ["Plane-wave PAW DFT in VASP 6.6.1, as the difference of total energies with and without a core hole, corrected on a surface for the hole's periodic images. Each functional takes the same structure, which r²SCAN+rVV10 in our DFT code relaxed, mostly from a learned potential's proposal. Each element's binding energies are tied to one measured line, so the functionals' agreement on their size shows little, and it's their changes between members that test them. The runs have a frozen core, and on our test molecules r²SCAN's 2p shifts of Al, Si, P and S were on average 6 to 7% larger than all-electron PySCF's, by up to 0.6 eV, and some metals' were off by as large a share or more. A small shift whose initial- and final-state parts nearly cancel can be off by a larger one. A member with unlike atoms of an element gives the sort that its note names. Unless the quantity names an element, that atom can be of another element from one member to the next, as the one that binds comes first. Outside metals each face has its own zero, its vacuum level, so a change of binding energy between faces includes that of their potentials, and spectra wouldn't show it as it stands. Members can differ in their site and coverage, and their own records have the known errors."], "members": [{"member": "bare Ru(0001)", "note": "1s of N in C4H13N2Si, bonded to 2 C and Si, and to Ru of the surface; counted from free SiH2(NMe2)2's N bonded to 2 C and Si; its sort is unchecked against measurements", "r²SCAN": -0.08, "RPBE": -0.17, "PBEsol": 0.04}, {"member": "Ru(0001), with a quarter layer of O in hcp hollows (2×2)", "note": "1s of N in C4H12N2Si, bonded to 2 C and Si, and to Ru of the surface; counted from free SiH2(NMe2)2's N bonded to 2 C and Si; its sort is unchecked against measurements", "r²SCAN": -0.13, "RPBE": -0.2, "PBEsol": -0.01}], "agreement": {"margin": 0.1, "all methods": {"on_each_member's_sign": {"agree": 0, "disagree": 0, "too_close_to_tell": 2}, "on_each_pair's_order": {"agree": 0, "disagree": 0, "too_close_to_tell": 1}}, "RPBE against r²SCAN": {"on_each_member's_sign": {"agree": 1, "disagree": 0, "too_close_to_tell": 1}, "on_each_pair's_order": {"agree": 0, "disagree": 0, "too_close_to_tell": 1}, "mean_difference": -0.08, "mean_absolute_difference_as_percent_of_the_mean_size": 76.2, "mean_absolute_difference_in_changes_between_members_as_percent_of_their_mean_size": null}, "PBEsol against r²SCAN": {"on_each_member's_sign": {"agree": 0, "disagree": 0, "too_close_to_tell": 2}, "on_each_pair's_order": {"agree": 0, "disagree": 0, "too_close_to_tell": 1}, "mean_difference": 0.12, "mean_absolute_difference_as_percent_of_the_mean_size": 114.3, "mean_absolute_difference_in_changes_between_members_as_percent_of_their_mean_size": null}}}, {"quantity": "C 1s binding energy from the Fermi level, in eV", "methods_and_checks": ["Plane-wave PAW DFT in VASP 6.6.1, as the difference of total energies with and without a core hole, corrected on a surface for the hole's periodic images. Each functional takes the same structure, which r²SCAN+rVV10 in our DFT code relaxed, mostly from a learned potential's proposal. Each element's binding energies are tied to one measured line, so the functionals' agreement on their size shows little, and it's their changes between members that test them. The runs have a frozen core, and on our test molecules r²SCAN's 2p shifts of Al, Si, P and S were on average 6 to 7% larger than all-electron PySCF's, by up to 0.6 eV, and some metals' were off by as large a share or more. A small shift whose initial- and final-state parts nearly cancel can be off by a larger one. A member with unlike atoms of an element gives the sort that its note names. Unless the quantity names an element, that atom can be of another element from one member to the next, as the one that binds comes first. Outside metals each face has its own zero, its vacuum level, so a change of binding energy between faces includes that of their potentials, and spectra wouldn't show it as it stands. Members can differ in their site and coverage, and their own records have the known errors."], "members": [{"member": "bare Ru(0001)", "note": "1s of C in C4H13N2Si, bonded to 3 H and N; its own record has a doubt; its sort is unchecked against measurements. With a hole in every cell the work function is under 2 eV, so the species probably draws too many electrons.", "r²SCAN": 285.71, "RPBE": 285.72, "PBEsol": 285.62}, {"member": "Ru(0001), with a quarter layer of O in hcp hollows (2×2)", "note": "1s of C in C4H12N2Si, bonded to 3 H and N; the mean of 2 at 285.37 and 2 at 285.15 in r²SCAN; its own record has a doubt; its sort is unchecked against measurements. With a hole in every cell the work function is under 2 eV, so the species probably draws too many electrons.", "r²SCAN": 285.26, "RPBE": 285.31, "PBEsol": 285.22}], "agreement": {"margin": 0.1, "all methods": {"on_each_member's_sign": {"agree": 2, "disagree": 0}, "on_each_pair's_order": {"agree": 1, "disagree": 0}}, "RPBE against r²SCAN": {"on_each_member's_sign": {"agree": 2, "disagree": 0}, "on_each_pair's_order": {"agree": 1, "disagree": 0}, "mean_difference": 0.03, "mean_absolute_difference_as_percent_of_the_mean_size": 0.0, "mean_absolute_difference_in_changes_between_members_as_percent_of_their_mean_size": 8.9}, "PBEsol against r²SCAN": {"on_each_member's_sign": {"agree": 2, "disagree": 0}, "on_each_pair's_order": {"agree": 1, "disagree": 0}, "mean_difference": -0.065, "mean_absolute_difference_as_percent_of_the_mean_size": 0.0, "mean_absolute_difference_in_changes_between_members_as_percent_of_their_mean_size": 11.1}}}, {"quantity": "shift from free SiH2(NMe2)2's C bonded to 3 H and N, in eV", "methods_and_checks": ["Plane-wave PAW DFT in VASP 6.6.1, as the difference of total energies with and without a core hole, corrected on a surface for the hole's periodic images. Each functional takes the same structure, which r²SCAN+rVV10 in our DFT code relaxed, mostly from a learned potential's proposal. Each element's binding energies are tied to one measured line, so the functionals' agreement on their size shows little, and it's their changes between members that test them. The runs have a frozen core, and on our test molecules r²SCAN's 2p shifts of Al, Si, P and S were on average 6 to 7% larger than all-electron PySCF's, by up to 0.6 eV, and some metals' were off by as large a share or more. A small shift whose initial- and final-state parts nearly cancel can be off by a larger one. A member with unlike atoms of an element gives the sort that its note names. Unless the quantity names an element, that atom can be of another element from one member to the next, as the one that binds comes first. Outside metals each face has its own zero, its vacuum level, so a change of binding energy between faces includes that of their potentials, and spectra wouldn't show it as it stands. Members can differ in their site and coverage, and their own records have the known errors."], "members": [{"member": "bare Ru(0001)", "note": "1s of C in C4H13N2Si, bonded to 3 H and N; counted from free SiH2(NMe2)2's C bonded to 3 H and N; its own record has a doubt; its sort is unchecked against measurements. With a hole in every cell the work function is under 2 eV, so the species probably draws too many electrons.", "r²SCAN": -0.5, "RPBE": -0.6, "PBEsol": -0.44}, {"member": "Ru(0001), with a quarter layer of O in hcp hollows (2×2)", "note": "1s of C in C4H12N2Si, bonded to 3 H and N; the mean of 2 at -0.67 and 2 at -0.89 in r²SCAN; counted from free SiH2(NMe2)2's C bonded to 3 H and N; its own record has a doubt; its sort is unchecked against measurements. With a hole in every cell the work function is under 2 eV, so the species probably draws too many electrons.", "r²SCAN": -0.78, "RPBE": -0.85, "PBEsol": -0.72}], "agreement": {"margin": 0.1, "all methods": {"on_each_member's_sign": {"agree": 2, "disagree": 0}, "on_each_pair's_order": {"agree": 1, "disagree": 0}}, "RPBE against r²SCAN": {"on_each_member's_sign": {"agree": 2, "disagree": 0}, "on_each_pair's_order": {"agree": 1, "disagree": 0}, "mean_difference": -0.085, "mean_absolute_difference_as_percent_of_the_mean_size": 13.3, "mean_absolute_difference_in_changes_between_members_as_percent_of_their_mean_size": 10.7}, "PBEsol against r²SCAN": {"on_each_member's_sign": {"agree": 2, "disagree": 0}, "on_each_pair's_order": {"agree": 1, "disagree": 0}, "mean_difference": 0.06, "mean_absolute_difference_as_percent_of_the_mean_size": 9.4, "mean_absolute_difference_in_changes_between_members_as_percent_of_their_mean_size": 0.0}}}, {"quantity": "shift from the substrate's own line, of a surface atom that the species has changed, in eV", "methods_and_checks": ["Plane-wave PAW DFT in VASP 6.6.1, as the difference of total energies with and without a core hole, corrected on a surface for the hole's periodic images. Each functional takes the same structure, which r²SCAN+rVV10 in our DFT code relaxed, mostly from a learned potential's proposal. Each element's binding energies are tied to one measured line, so the functionals' agreement on their size shows little, and it's their changes between members that test them. The runs have a frozen core, and on our test molecules r²SCAN's 2p shifts of Al, Si, P and S were on average 6 to 7% larger than all-electron PySCF's, by up to 0.6 eV, and some metals' were off by as large a share or more. A small shift whose initial- and final-state parts nearly cancel can be off by a larger one. A member with unlike atoms of an element gives the sort that its note names. Unless the quantity names an element, that atom can be of another element from one member to the next, as the one that binds comes first. Outside metals each face has its own zero, its vacuum level, so a change of binding energy between faces includes that of their potentials, and spectra wouldn't show it as it stands. Members can differ in their site and coverage, and their own records have the known errors."], "members": [{"member": "bare Ru(0001)", "note": "3d5/2 of surface Ru bonded to 9 Ru, and to N of the species; its sort is unchecked against measurements", "r²SCAN": -0.15, "RPBE": -0.15, "PBEsol": -0.12}, {"member": "Ru(0001), with a quarter layer of O in hcp hollows (2×2)", "note": "3d5/2 of surface Ru bonded to 9 Ru, and to N of the species; its sort is unchecked against measurements", "r²SCAN": -0.05, "RPBE": -0.06, "PBEsol": -0.04}], "agreement": {"margin": 0.1, "all methods": {"on_each_member's_sign": {"agree": 1, "disagree": 0, "too_close_to_tell": 1}, "on_each_pair's_order": {"agree": 0, "disagree": 0, "too_close_to_tell": 1}}, "RPBE against r²SCAN": {"on_each_member's_sign": {"agree": 1, "disagree": 0, "too_close_to_tell": 1}, "on_each_pair's_order": {"agree": 0, "disagree": 0, "too_close_to_tell": 1}, "mean_difference": -0.005, "mean_absolute_difference_as_percent_of_the_mean_size": null, "mean_absolute_difference_in_changes_between_members_as_percent_of_their_mean_size": null}, "PBEsol against r²SCAN": {"on_each_member's_sign": {"agree": 1, "disagree": 0, "too_close_to_tell": 1}, "on_each_pair's_order": {"agree": 0, "disagree": 0, "too_close_to_tell": 1}, "mean_difference": 0.02, "mean_absolute_difference_as_percent_of_the_mean_size": null, "mean_absolute_difference_in_changes_between_members_as_percent_of_their_mean_size": null}}}]}